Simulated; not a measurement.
{"material": "amorphous Zn₃₃In₂₉Ga₂₈Si₁₀ oxide", "family": "amorphous oxide semiconductors", "design": {"base": "Zn", "second": "In", "second_percent": 29, "third": "Ga", "third_percent": 28, "fourth": "Si", "fourth_percent": 10}, "nominal_atomic_percent": {"Ga": 11.74, "In": 12.16, "O": 58.07, "Si": 4.19, "Zn": 13.84}, "method": "One cell of this glass, which learned potentials quenched from the melt and DFT then relaxed. One cell's values scatter about the glass's. Springs kept the hot anions from pairing. So fast a quench leaves more disorder than a real glass has, and the composition may really crystallise or unmix. VASP then calculated the cells in r²SCAN+rVV10 at one k-point, without spin. A cell counts as relaxed if no force is over 0.15 eV/Å. A learned potential proposes how the ions follow a strain or a field, and directions in which it slides are pinned. That can leave one cell's modulus a fifth too high. The moduli are Voigt's averages, an upper bound. Neighbours are counted within 1.32 times the cation's usual distance to its three nearest anions, and their means are over the cations. The mean bond length averages each kind of bond's median. The formation energy is from the elements' crystals and molecules, whose runs had their own cutoff and k-meshes, with no correction. The electrons' responses are plain r²SCAN's. ε∞ is from our DFT code, by perturbation theory on a 3×3×3 mesh, with the cells as VASP had relaxed them. The ions' part of κ is VASP's, with Born charges from a finite field at one k-point. The spectrum is VASP's, of independent electrons on a 3×3×3 mesh, with the empty bands raised by HSE06's shift. Tauc's line is fitted where α is 30,000 to 200,000 per cm, and no gap is given where it ends well below the cells' lowest transitions. The index is at 633 nm, from our DFT code's ε∞, with that spectrum's dispersion.", "check_against_measurements": {"summary": "Against measurements on dense films and bulk glasses of oxides and oxynitrides, this method's mean error, and its root-mean-square error in a change, were: density 1% low and 5% (45 cases); Young's modulus 18% low and 21% (29 cases); index 1% high and 3% (34 cases); dielectric constant κ 3% low and 37% (76 cases); Tauc gap 13% low and 23% (31 cases, and 1 with no value). Over amorphous materials of all sorts, they were 1% high and 2% for 50 bond lengths, and 1% high and 13% for 53 coordination numbers. No formation energy or thermal conductivity was compared. Those cases had ε∞ from VASP's finite field at one k-point, so the index and κ with our DFT code's ε∞ haven't been compared with measurements.", "properties": {"density": {"bar": "met", "least_change_taken_as_resolved": "12%"}, "Young's modulus": {"bar": "missed, with an error in a change of 21% (23% among films), against a bar of 11% and 64% for predicting no change", "least_change_taken_as_resolved": "26%"}, "refractive index": {"bar": "missed, with an error in a change of 4.1% among films, against a bar of 3.5% and 19% for predicting no change", "least_change_taken_as_resolved": "7%"}, "dielectric constant κ": {"bar": "missed, with an error in a change of 37% (45% among films), against a bar of 15% and 90% for predicting no change", "least_change_taken_as_resolved": "57%"}, "mean bond length": {"bar": "missed, with an error in a change of 2.7% among films, against a bar of 2% and 22% for predicting no change", "least_change_taken_as_resolved": "4%"}, "mean coordination number": {"bar": "missed, with an error in a change of 13% (15% among films), against a bar of 10% and 69% for predicting no change", "least_change_taken_as_resolved": "17%"}}}, "atoms_in_the_cell": {"Ga": 11, "In": 13, "O": 58, "Si": 4, "Zn": 14}, "density_g_per_cm3": 5.773, "youngs_modulus_gpa": 119.437, "mean_coordination": 4.929, "mean_bond_length_angstrom": 2.015, "formation_energy_ev_per_atom": -1.932, "static_dielectric_constant": 13.445, "refractive_index": 2.027, "bulk_modulus_gpa": 121.274, "shear_modulus_gpa": 44.704, "electronic_dielectric_constant": 3.945, "hse06_gap_between_levels_at_gamma_ev": 2.7, "failures": [], "structure_from_the_learned_potential": {"cubic_cell_side_angstrom": 10.7, "positions_angstrom": {"Ga": [[5.801, 0.52, 3.03], [2.673, 6.279, 2.502], [0.851, 5.312, 10.697], [9.35, 5.389, 2.492], [8.315, 1.482, 7.925], [2.481, 5.679, 5.407], [9.336, 6.72, 8.346], [6.307, 8.18, 6.871], [6.047, 3.54, 8.282], [3.039, 9.347, 2.398], [0.868, 3.63, 4.357]], "In": [[0.066, 8.594, 1.465], [8.27, 8.493, 3.487], [3.358, 0.533, 5.255], [0.117, 3.923, 7.972], [8.302, 4.162, 5.566], [3.012, 3.062, 7.054], [5.43, 0.308, 8.621], [6.125, 5.67, 2.735], [7.179, 3.247, 0.363], [3.206, 8.281, 7.029], [0.732, 9.282, 4.711], [9.269, 0.976, 3.892], [3.746, 5.342, 9.878]], "O": [[4.317, 4.07, 8.354], [3.932, 4.635, 5.735], [2.006, 9.309, 9.28], [6.616, 9.911, 10.273], [7.158, 0.43, 6.965], [1.828, 10.156, 1.032], [5.489, 6.584, 10.335], [10.1, 0.124, 5.683], [2.571, 6.91, 8.605], [6.793, 2.011, 9.088], [9.498, 7.181, 2.376], [8.068, 8.433, 7.628], [6.611, 7.766, 2.322], [2.03, 4.999, 3.707], [6.928, 8.823, 5.156], [5.057, 3.673, 0.17], [10.217, 5.316, 9.353], [9.608, 0.319, 8.523], [2.577, 5.59, 0.854], [7.748, 4.687, 1.823], [8.061, 7.032, 9.738], [1.208, 4.428, 6.192], [8.636, 1.842, 0.713], [2.39, 2.444, 4.961], [7.524, 10.584, 2.876], [10.638, 4.633, 1.436], [0.053, 7.924, 8.189], [3.919, 8.995, 0.617], [2.059, 9.966, 6.36], [5.717, 1.654, 1.557], [9.194, 2.883, 7.184], [9.954, 4.812, 4.231], [9.709, 8.16, 5.097], [0.832, 7.309, 10.647], [7.108, 4.623, 9.386], [4.857, 3.914, 2.697], [1.875, 4.15, 9.56], [7.906, 2.334, 4.536], [3.575, 0.619, 9.866], [1.705, 7.279, 5.676], [0.711, 1.727, 0.391], [4.312, 6.682, 3.149], [4.982, 9.164, 7.802], [0.168, 2.276, 3.232], [9.326, 5.609, 6.871], [2.14, 10.554, 3.624], [4.362, 1.395, 7.007], [6.445, 3.619, 6.526], [9.38, 9.635, 0.253], [7.005, 5.618, 4.633], [6.255, 6.437, 7.775], [3.07, 2.318, 1.483], [10.1, 9.886, 3.039], [4.733, 7.427, 5.855], [4.629, 9.783, 3.257], [1.38, 2.089, 7.997], [5.024, 1.523, 4.365], [1.816, 7.957, 2.712]], "Si": [[2.904, 9.981, 10.482], [4.568, 2.853, 1.482], [6.721, 6.222, 9.326], [1.309, 7.808, 9.179]], "Zn": [[8.643, 9.619, 6.259], [2.256, 2.265, 10.059], [8.27, 9.13, 9.407], [0.51, 0.534, 7.255], [3.967, 3.352, 4.232], [7.785, 0.055, 0.921], [10.175, 2.814, 1.38], [10.212, 0.568, 10.301], [5.803, 8.377, 0.62], [5.63, 5.543, 6.018], [6.395, 1.763, 5.743], [5.338, 8.136, 4.069], [1.613, 1.221, 2.211], [10.402, 6.453, 5.526]]}}, "structure_relaxed_by_dft": {"cubic_cell_side_angstrom": 10.663, "positions_angstrom": {"Ga": [[5.781, 0.522, 3.017], [2.649, 6.254, 2.499], [0.847, 5.294, 10.663], [9.315, 5.365, 2.496], [8.303, 1.469, 7.888], [2.491, 5.68, 5.405], [9.275, 6.71, 8.314], [6.277, 8.143, 6.861], [6.036, 3.53, 8.248], [3.016, 9.31, 2.389], [0.866, 3.609, 4.354]], "In": [[0.053, 8.573, 1.454], [8.23, 8.454, 3.491], [3.358, 0.528, 5.207], [0.115, 3.919, 7.953], [8.279, 4.154, 5.535], [3.004, 3.045, 7.017], [5.416, 0.314, 8.591], [6.109, 5.673, 2.693], [7.146, 3.206, 0.361], [3.185, 8.277, 7.029], [0.729, 9.231, 4.688], [9.233, 0.971, 3.878], [3.737, 5.312, 9.837]], "O": [[4.301, 4.048, 8.312], [3.934, 4.611, 5.713], [2.028, 9.265, 9.218], [6.588, 9.89, 10.221], [7.137, 0.415, 6.928], [1.793, 10.108, 1.005], [5.465, 6.547, 10.337], [10.074, 0.122, 5.655], [2.557, 6.863, 8.57], [6.786, 1.996, 9.061], [9.453, 7.16, 2.364], [8.051, 8.37, 7.605], [6.589, 7.756, 2.305], [2.042, 4.967, 3.706], [6.886, 8.805, 5.156], [5.013, 3.653, 0.148], [10.16, 5.302, 9.338], [9.583, 0.284, 8.486], [2.577, 5.57, 0.847], [7.723, 4.652, 1.806], [8.028, 7.022, 9.745], [1.215, 4.427, 6.191], [8.622, 1.822, 0.698], [2.366, 2.423, 4.955], [7.499, 10.542, 2.88], [10.635, 4.623, 1.465], [0.05, 7.902, 8.15], [3.912, 8.983, 0.623], [2.062, 9.946, 6.333], [5.709, 1.647, 1.528], [9.185, 2.867, 7.138], [9.932, 4.796, 4.23], [9.658, 8.129, 5.084], [0.83, 7.294, 10.616], [7.097, 4.6, 9.372], [4.873, 3.917, 2.673], [1.864, 4.133, 9.508], [7.876, 2.338, 4.5], [3.562, 0.637, 9.837], [1.686, 7.277, 5.658], [0.722, 1.74, 0.378], [4.294, 6.67, 3.128], [4.961, 9.118, 7.821], [0.153, 2.262, 3.224], [9.282, 5.582, 6.85], [2.117, 10.518, 3.607], [4.362, 1.379, 6.973], [6.442, 3.617, 6.492], [9.344, 9.607, 0.249], [7.002, 5.635, 4.591], [6.231, 6.403, 7.771], [3.061, 2.295, 1.546], [10.064, 9.858, 3.023], [4.686, 7.389, 5.848], [4.593, 9.762, 3.287], [1.378, 2.073, 7.969], [4.997, 1.549, 4.332], [1.782, 7.926, 2.723]], "Si": [[2.891, 9.953, 10.438], [4.55, 2.843, 1.476], [6.701, 6.196, 9.325], [1.303, 7.773, 9.141]], "Zn": [[8.62, 9.582, 6.249], [2.24, 2.239, 9.964], [8.247, 9.114, 9.367], [0.529, 0.514, 7.221], [3.926, 3.367, 4.182], [7.76, 0.04, 0.928], [10.141, 2.813, 1.375], [10.172, 0.582, 10.267], [5.793, 8.359, 0.606], [5.625, 5.522, 5.99], [6.361, 1.759, 5.714], [5.308, 8.105, 4.068], [1.586, 1.213, 2.204], [10.381, 6.43, 5.522]]}}, "run_times": ["r²SCAN response to a field in our DFT code, 4 runs (100 to 103 atoms): 26 to 30 s each on one H100."]}